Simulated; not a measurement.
{"formula": "Mo2Ga3Al4", "space_group": "C2/m", "property": "optical response and colour of a metal", "method": {"name": "r²SCAN", "program": "dft", "known_error": "In our tests on 21 metals, its reflectance near 633 nm missed the measured one by 4 percentage points in the median, but by 19 to 28 in copper, TiN and AuAl₂, and in an earlier test by 38 in VN."}, "notes": ["The spectrum is that of independent particles, without local fields or spin–orbit coupling. The free electrons' damping isn't calculated, but taken as 0.1 eV. The transitions between bands are smeared by 0.1 eV, and their lifetimes, which would smooth peaks and dips, are left out.", "A reflectance is a flat surface's at normal incidence, and the colour is that of its mirror reflection in daylight. They and ε are means over polarisations. The film is free-standing and has that mean ε, and the sunlight is AM1.5G. The sphere is far smaller than the wavelength, and a value for a range is a mean over photon energy.", "The lowest plasmon is taken as the first energy at which ε₁ rises through zero with an ε₂ under 2, or under 5 if that zero is sharp. The strongest peak of energy loss can lie far higher. Over 8 eV ε₁ often grazes zero, so the plasmon can be many eV wide, and another zero could have counted. Its energy hasn't been tested against measurement."], "values": {"unscreened_plasma_energy_of_free_electrons_eV": 3.0, "least_unscreened_plasma_energy_over_polarisations_eV": 2.83, "polarisation_of_plasmon_and_onset": "none, as they are those of the mean ε", "lowest_plasmon_eV": 17.67, "interband_onset_eV": null, "reflectance_percent": {"450 nm": 52, "550 nm": 49, "633 nm": 47, "650 nm": 47}, "permittivity_at_633_nm": {"ε1": 16, "ε2": 18}, "interband_ε2": {"0.5 eV": 18, "0.75 eV": 17, "1 eV": 18, "1.25 eV": 19, "1.5 eV": 23, "2 eV": 18, "3 eV": 24, "5 eV": 18}, "colour_CIELAB": {"L*": 75, "a*": 0, "b*": -3, "C*": 3}, "sunlight_absorbed_by_an_opaque_piece_percent": 50, "daylight_through_a_10_nm_film_percent": 20, "width_of_hyperbolic_range_eV": 0.0, "absorption_of_a_small_sphere_in_water_um2_per_um3": {"400 to 700 nm": 6.8, "700 to 1350 nm": 3.4}, "mean_interband_ε2_from_800_to_2500_nm": 18}, "structure": {"cell": {"a": 9.211, "b": 3.635, "c": 8.686, "beta": 111.33}, "sites": [["Mo", "4i", 0.3481, 0, 0.7916], ["Ga", "2a", 0, 0, 0], ["Ga", "4i", 0.3285, 0, 0.4519], ["Al", "4i", 0.0136, 0, 0.6715], ["Al", "4i", 0.3272, 0, 0.1115]], "relaxed_in": "r²SCAN", "starting_structure": "a calculated one from the Alexandria database"}, "ground_state": {"method": "r²SCAN", "program": "dft", "energy_above_hull_meV_per_atom": 72, "magnetic_order": "none"}, "notes_on_the_results": {"notes": ["The free electrons' plasma energy is 3.00 eV (3.1 along b, 3.1 at 11° from c and 2.8 at 10° from a). The mean ε₁ first rises through zero at 0.55 eV, but with an ε₂ of 22 that is too damped to count as a plasmon. The lowest zero that is sharp, or has little loss, is the plasmon at 17.67 eV.", "Up to 8 eV, the mean ε₂ of the transitions between bands has local peaks of 23 at 1.5 eV and 27 at 3.4 eV. It is already over 1 at 0.3 eV, the lowest energy that is looked at, so no onset is given. A clear window, in which it stays under 1 just above the plasmon, is looked for only where the plasmon lies under 5 eV.", "At 633 nm, by axis, ε is 12 + 17i at 15° from c, 15 + 24i at 37° from a and 20 + 14i along b. Depending on the polarisation, the reflectance runs from 43 to 54%, a contrast of 11 points.", "The absorption of a small sphere of it in water has no strong, clear peak between 0.5 and 5 eV, but rises to 31 μm² per μm³ by 5 eV. The sphere's plasmon needs ε₁ near −3.5 and a small ε₂.", "From 3.49 eV to 4.40 eV, ε₁ is negative for one polarisation and positive for another, and that is the widest of several such stretches. But to count as hyperbolic it has to be larger in size than ε₂ in both, and no such range is 0.05 eV wide. Within that stretch it comes nearest at 3.88 eV, where ε is −4.1 + 23i at 9° from a and 5.1 + 28i nearly perpendicular to the ab plane."]}, "run_times": {"this_property": ["r²SCAN single point with independent-particle optics (9 atoms, 480 k-points, 240-point k-mesh for the optics, 93 bands, k·p interpolation between the k-points): 84 s on 4 vCPUs (AMD EPYC)."]}}